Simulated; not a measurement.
{"formula": "Hg2VF8", "space_group": "C2/m", "property": "relaxed structure and formation energy", "method": {"name": "r²SCAN+U (U = 1 eV on V)", "program": "our DFT code", "known_error": "On oxides and halides with a U in our tests, it missed measured formation enthalpies by 0.03 eV per atom and volumes by 1% on average. Its competing phases and elements may have used any of our builds. Put on one zero, their energies agreed within 0.13 meV per atom in nine of ten, but about one magnetic run in fifty ended in another state."}, "notes": ["A learned potential took the relaxation's first steps, and DFT finished it. No distortion of lower symmetry was looked for, except any that an order of spins or orbitals brings, so the crystal may be unstable against one.", "The values with spin–orbit coupling rest on a further run, with no atom moved and the spins started along c. All the others leave it out. In our tests on six compounds, our DFT code and VASP differed by 0.01 eV per atom on average in the coupling's effect on the formation energy.", "The hull is built from a list of measured and predicted phases of these elements, in the same method. Most of those were relaxed by a learned potential and then loosely by DFT, which in a few left the potential's cell as it was.", "The energies of the metals with a U, and of O₂, F₂ and Cl₂, each have a shift that is fitted to measured formation enthalpies.", "In our tests on fluorides of Cr and Co, the method favoured the metal's higher valence by about 0.2 eV per metal atom, which bears on the energy above the hull.", "A label such as F1 counts that element's sites, in the structure's order.", "The formation energy is relative to solid Hg, V's fitted energy and F₂'s fitted energy.", "Our list of phases has no other structure of this formula, so none was compared.", "Its gap is called direct or indirect in the zone of the magnetic cell, which is twice as large as the crystal's primitive cell and folds its bands.", "In our tests on five chlorides and bromides, the gap in r²SCAN with a U was up to 1.5 eV too narrow. We have tested no fluoride, whose gap may be several eV too narrow.", "r²SCAN+U can choose the wrong magnetic order, or give one to a crystal that really has none.", "A U can give moments to a compound with one d electron that really has none, as it does the metal SrVO₃, and VO₂, whose ions really pair."], "caution": "Some of these results are doubtful; see the notes after them.", "values": {"formation_energy_eV_per_atom": -2.26, "energy_above_hull_meV_per_atom": 0, "band_gap_eV": 1.64, "gap_is_direct": false, "least_direct_gap_eV": 1.75, "density_g_per_cm3": 6.7, "volume_Å3_per_atom": 13.61, "magnetic_order": "antiferromagnetic", "kind_of_order_is_decided_in_this_method": true, "net_moment_μB_per_formula_unit": 0.0, "formation_energy_with_spin_orbit_eV_per_atom": -2.247, "band_gap_with_spin_orbit_eV": 1.63, "dimensions_of_bonding": 3, "is_polar": false, "nearest_neighbours_Å": {"V–F": 1.78, "Hg–F": 2.26}, "neighbours": {"Hg": "8 F at 2.26 to 2.50 Å [HgF₈ triangular dodecahedron]", "V": "6 F (2 at 1.78 and 4 at 1.89 Å) [VF₆ octahedron, angles 86 to 94°]", "F1": "1 V at 1.78 Å and 1 Hg at 2.40 Å (V–F–Hg 159°)", "F2": "3 Hg (1 at 2.26, 1 at 2.34 and 1 at 2.38 Å)", "F3": "1 V at 1.89 Å and 2 Hg at 2.44 and 2.50 Å"}, "shortest_distances_of_other_pairs_Å": {"Hg–V": 3.52, "Hg–Hg": 3.65}, "lowest_mixture_of_other_formulas": [{"formula": "HgVF6", "space_group": "P-1", "share_of_atoms": 0.727, "formation_energy_eV_per_atom": -2.485, "structure_is_by_analogy": true}, {"formula": "HgF2", "space_group": "Fm-3m", "share_of_atoms": 0.273, "formation_energy_eV_per_atom": -1.628, "structure_is_from": "the Materials Project"}], "energy_above_that_mixture_meV_per_atom": -8}, "structure": {"cell": {"a": 9.491, "b": 7.348, "c": 4.571, "beta": 110.13}, "sites": [["Hg", "4i", 0.3402, 0, 0.635], ["V", "2a", 0, 0, 0], ["F", "4i", 0.1156, 0, 0.7662], ["F", "4i", 0.4059, 0, 0.1862], ["F", "8j", 0.1292, 0.1748, 0.2587]], "relaxed_in": "r²SCAN+U (U = 1 eV on V)", "before_relaxation": {"source": "a calculated one from the Alexandria database", "space_group": "C2/m", "cell": {"a": 9.546, "b": 7.53, "c": 4.811, "beta": 93.64}, "sites": [["Hg", "4i", 0.3588, 0, 0.7364], ["V", "2a", 0, 0, 0], ["F", "4i", 0.1302, 0, 0.7084], ["F", "4i", 0.4107, 0, 0.2481], ["F", "8j", 0.1081, 0.1769, 0.1791]]}}, "notes_on_the_results": {"notes": ["The crystal's relaxation moved far from the starting structure.", "Through its 8 F, Hg shares edges with 4 Hg and 1 V, and corners with 2 Hg and 3 V. Through its 6 F, V shares edges with 2 Hg, and corners with 6 Hg.", "Occupations of the d shells' natural orbitals, out of 1 for each spin, with U = 1 eV on V: V, majority 0.98, 0.32, 0.25, 0.20 × 2 and minority 0.28, 0.25, 0.17 × 2, 0.11.", "The electrons with a U may settle in several states, and this is the lowest that a search found in this cell."]}, "run_times": {"relaxation_and_ground_state": ["The learned potential PET-OMat, first guess at the structure, which DFT may not use (11 atoms): 8 s on 4 vCPUs (Intel Xeon).", "Our DFT code, r²SCAN+U single point, 4 runs: from 3 s (11 atoms, 75 k-points, light settings) to 12 s (11 atoms, 54 k-points, spin-polarised) on 4 vCPUs, summing to 35 s.", "Our DFT code, r²SCAN+U single point, 6 runs (spin-polarised, light settings): from 7 s (11 atoms, 192 k-points) to 16 s (22 atoms, 98 k-points) on 16 vCPUs (Intel Xeon), summing to 66 s.", "Our DFT code, r²SCAN+U search for the lowest filling of the orbitals, 2 runs (spin-polarised, light settings): 15 s (22 atoms, 12 k-points) and 29 s (11 atoms, 18 k-points) on 4 vCPUs.", "Our DFT code, r²SCAN+U relaxation, 4 runs (spin-polarised): from 40 s (11 atoms, 75 k-points, 15 steps) to 3.1 min (22 atoms, 128 k-points, 14 steps) on 16 vCPUs (Intel Xeon), summing to 6.3 min.", "Our DFT code, r²SCAN+U single point, 8 runs (spin-polarised, light settings): from 11 s (11 atoms, 80 k-points) to 24 s (11 atoms, 96 k-points) on 4 vCPUs, summing to 2.1 min.", "Our DFT code, r²SCAN+U single point, 3 runs (22 atoms, spin-polarised, light settings): from 15 s (40 k-points) to 27 s (48 k-points) on 16 vCPUs (Intel Xeon), summing to 63 s.", "Our DFT code, r²SCAN+U single point with band energies, 3 runs (22 atoms, spin-polarised): from 17 s (24 k-points, bands at 14 k-points) to 39 s (128 k-points, bands at 99 k-points) on 16 vCPUs (Intel Xeon), summing to 91 s.", "Our DFT code, r²SCAN+U+SOC single point with band energies (22 atoms, 24 k-points, bands at 14 k-points): 59 s on 16 vCPUs (Intel Xeon).", "Together these used 3.2 vCPU-hours."]}}